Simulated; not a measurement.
{"material": "amorphous Hf₀.₆Al₀.₄O₁.₈ on GaSb", "family": "amorphous insulators on silicon, germanium and other cubic channels", "design": {"channel": "GaSb", "host": "Hf", "guest": "Al", "share": 0.4, "nitrogen": 0}, "what": "one periodic stack of amorphous Hf₀.₆Al₀.₄O₁.₈ and GaSb(001), with two interfaces", "formula": "Al24Ga48Hf36O120Sb40", "method": "A stack is periodic, with two abrupt interfaces on GaSb(001), and has no native oxide, interlayer, hydrogen or fixed charge. Both of the channel's faces end in Ga. The insulator has just enough extra anions to take the electrons of the faces' cut bonds. The insulator was melted and quenched between the faces by the learned potential PET-MAD, with every mass set to 25 u, under restraints that keep the channel whole, its back bonds free of anions, the anions apart and the film unpolarised. Then r²SCAN relaxed it for up to about eight steps at one k-point, with the channel's inner planes held, and lined up the two sides by the potentials at their atoms. The insulator's edges are medians over 6 cells of the glass alone, which PET-MAD quenched and r²SCAN relaxed. They are from PBE0 with 1/ε∞ of exact exchange, in one snapshot of PET-MAD's zero-point and 300 K vibrations. The channel's edges are HSE06's at r²SCAN's lattice, with the valence edge raised as spin–orbit coupling raises r²SCAN's. The code is our DFT code, but for the channel's lattice and spin–orbit shift and the glass's ε∞, which are VASP's.", "check_against_measurements": {"summary": "This method failed its check, against internal photoemission from one group on 12 channels and photoemission from seven groups on silicon. Between channels, a change in the insulator's conduction edge over the channel's valence edge was 0.68 eV off (root mean square), where 0.5 was allowed and predicting no change gives 0.70. A change of insulator was 0.69 eV off for electrons, against 0.64, and 0.87 for holes, against 0.92. Without silica, both were about twice as far off as predicting no change. Against internal photoemission, the conduction edges of insulators other than silica lay 0.5 eV too low on silicon, on average, and 0.5 eV too high on germanium. Barriers for holes were 0.7 eV too high on average, and Al₂O₃'s and HfO₂'s on silicon 0.9 to 2.3 eV too high. Nine of the alloy channels weren't compared, SiGe among them. The channel's gap, which the barrier for electrons subtracts, is unchecked, as are the density, the permittivity and the bonds.", "properties": {}}, "caveats": ["The potential feels no long-range field, and it sets where the ions near the interface end up, and so the interface's dipole. Melting eight pairs again in r²SCAN moved their mean barriers by up to 0.7 eV, and the standard errors leave that out.", "A stack has a gap if r²SCAN gives it over 0.3 eV at its one k-point. The others are averaged in, and the mean is unsound if they are the majority.", "By our own rule, a cell is partly crystallised if its cations' strongest Bragg peak is over half a perfect crystal's. Glassy ones have 0.15 to 0.4 of it, and some lie between.", "The hybrid's gaps of these glasses can miss those of real films by about 2 eV either way. Silica's is 9.9 eV against a measured 8.9 (Afanas'ev and Stesmans, 2000)."], "this_stack": {"electron_barrier_ev": 2.524, "hole_barrier_ev": 3.537, "r2scan_gap_at_one_k_point_ev": 1.086}, "mean_of_all_stacks": {"electron_barrier_ev": 2.454, "hole_barrier_ev": 3.611, "percent_with_a_gap": 90.0}, "partly_crystallised": false, "strongest_bragg_peak_of_the_cations": 0.162, "mean_atom_of_the_channel_faces": {"bonds_to_insulator_anions": 2.125, "bonds_to_insulator_cations": 0.062, "bonds_along_the_face": 0.0, "share_with_under_four_bonds": 0.0}, "largest_force_left_ev_angstrom": 0.134, "quench_ps": 13.8, "structure_from_learned_potential": {"lattice_angstrom": [[12.272, 0.0, 0.0], [0.0, 12.272, 0.0], [0.0, 0.0, 33.05]], "sites_fractional": [["Ga", 0.0564, 0.0218, 0.483], ["Ga", 0.2328, 0.2443, 0.4789], ["Ga", 0.0549, 0.5192, 0.4668], ["Ga", 0.2436, 0.7168, 0.4646], ["Ga", 0.5211, 0.0181, 0.4567], ["Ga", 0.7367, 0.2168, 0.463], ["Ga", 0.4774, 0.4735, 0.4449], ["Ga", 0.7648, 0.7614, 0.4687], ["Sb", 0.131, 0.3639, 0.4189], ["Sb", 0.3675, 0.1302, 0.4191], ["Sb", 0.1287, 0.8737, 0.4268], ["Sb", 0.3783, 0.634, 0.4093], ["Sb", 0.6373, 0.3641, 0.4142], ["Sb", 0.8899, 0.1096, 0.4235], ["Sb", 0.6453, 0.8812, 0.4158], ["Sb", 0.8884, 0.6237, 0.4246], ["Ga", 0.9953, 0.2472, 0.3738], ["Ga", 0.2512, 0.9986, 0.374], ["Ga", 0.0009, 0.7541, 0.3748], ["Ga", 0.2469, 0.4952, 0.3707], ["Ga", 0.4965, 0.2452, 0.3712], ["Ga", 0.7634, 0.0082, 0.3706], ["Ga", 0.5119, 0.7612, 0.3696], ["Ga", 0.7573, 0.505, 0.3728], ["Sb", 0.125, 0.125, 0.3249], ["Sb", 0.375, 0.375, 0.3249], ["Sb", 0.125, 0.625, 0.3249], ["Sb", 0.375, 0.875, 0.3249], ["Sb", 0.625, 0.125, 0.3249], ["Sb", 0.875, 0.375, 0.3249], ["Sb", 0.625, 0.625, 0.3249], ["Sb", 0.875, 0.875, 0.3249], ["Ga", 0.0, 0.0, 0.2785], ["Ga", 0.25, 0.25, 0.2785], ["Ga", 0.0, 0.5, 0.2785], ["Ga", 0.25, 0.75, 0.2785], ["Ga", 0.5, 0.0, 0.2785], ["Ga", 0.75, 0.25, 0.2785], ["Ga", 0.5, 0.5, 0.2785], ["Ga", 0.75, 0.75, 0.2785], ["Sb", 0.125, 0.375, 0.2321], ["Sb", 0.375, 0.125, 0.2321], ["Sb", 0.125, 0.875, 0.2321], ["Sb", 0.375, 0.625, 0.2321], ["Sb", 0.625, 0.375, 0.2321], ["Sb", 0.875, 0.125, 0.2321], ["Sb", 0.625, 0.875, 0.2321], ["Sb", 0.875, 0.625, 0.2321], ["Ga", 0.0, 0.25, 0.1857], ["Ga", 0.25, 0.0, 0.1857], ["Ga", 0.0, 0.75, 0.1857], ["Ga", 0.25, 0.5, 0.1857], ["Ga", 0.5, 0.25, 0.1857], ["Ga", 0.75, 0.0, 0.1857], ["Ga", 0.5, 0.75, 0.1857], ["Ga", 0.75, 0.5, 0.1857], ["Sb", 0.125, 0.125, 0.1392], ["Sb", 0.375, 0.375, 0.1392], ["Sb", 0.125, 0.625, 0.1392], ["Sb", 0.375, 0.875, 0.1392], ["Sb", 0.625, 0.125, 0.1392], ["Sb", 0.875, 0.375, 0.1392], ["Sb", 0.625, 0.625, 0.1392], ["Sb", 0.875, 0.875, 0.1392], ["Ga", 0.0008, 0.0027, 0.0896], ["Ga", 0.2512, 0.2467, 0.0938], ["Ga", 0.0011, 0.5009, 0.0917], ["Ga", 0.2435, 0.7582, 0.0906], ["Ga", 0.4981, 0.0031, 0.0926], ["Ga", 0.7563, 0.2482, 0.089], ["Ga", 0.5082, 0.4936, 0.0931], ["Ga", 0.7496, 0.7519, 0.0943], ["Sb", 0.1312, 0.3706, 0.0465], ["Sb", 0.3653, 0.1195, 0.0453], ["Sb", 0.1185, 0.8832, 0.038], ["Sb", 0.3852, 0.6316, 0.0521], ["Sb", 0.6337, 0.3763, 0.0424], ["Sb", 0.8926, 0.1338, 0.0375], ["Sb", 0.6345, 0.8853, 0.0482], ["Sb", 0.8812, 0.6395, 0.0477], ["Ga", 0.0419, 0.2515, 0.9869], ["Ga", 0.2236, 0.0266, 0.9893], ["Ga", 0.9688, 0.7764, 0.9917], ["Ga", 0.2961, 0.4717, 0.0129], ["Ga", 0.4838, 0.2543, 0.0031], ["Ga", 0.7875, 0.9735, 0.9991], ["Ga", 0.5249, 0.7384, 0.0076], ["Ga", 0.7364, 0.5439, 0.0028], ["O", 0.7791, 0.42, 0.818], ["Hf", 0.5389, 0.9018, 0.8537], ["Al", 0.5347, 0.7649, 0.6987], ["O", 0.9793, 0.438, 0.6489], ["O", 0.5366, 0.0552, 0.8235], ["O", 0.6057, 0.2082, 0.6309], ["Hf", 0.7389, 0.9033, 0.6319], ["O", 0.722, 0.9764, 0.5174], ["Hf", 0.1872, 0.6552, 0.9399], ["Al", 0.4313, 0.5817, 0.7663], ["O", 0.7507, 0.5082, 0.5391], ["O", 0.4995, 0.5509, 0.9335], ["O", 0.6386, 0.27, 0.827], ["Hf", 0.1467, 0.5048, 0.778], ["O", 0.6941, 0.8224, 0.5769], ["O", 0.5314, 0.0891, 0.7382], ["O", 0.5868, 0.6263, 0.5706], ["O", 0.8952, 0.5736, 0.8695], ["O", 0.5164, 0.5411, 0.4958], ["O", 0.2636, 0.5219, 0.9604], ["Hf", 0.2434, 0.1638, 0.9107], ["O", 0.8242, 0.2838, 0.5005], ["O", 0.1851, 0.6154, 0.8266], ["O", 0.1225, 0.407, 0.8234], ["Hf", 0.3255, 0.897, 0.6518], ["O", 0.9474, 0.6513, 0.6889], ["Hf", 0.5917, 0.9412, 0.5493], ["O", 0.3642, 0.3984, 0.4689], ["O", 0.2117, 0.7925, 0.6701], ["O", 0.65, 0.7198, 0.5034], ["O", 0.0732, 0.9064, 0.6227], ["Hf", 0.4913, 0.1019, 0.6215], ["O", 0.6056, 0.1484, 0.8935], ["O", 0.3084, 0.9201, 0.7153], ["Al", 0.6773, 0.2944, 0.6001], ["O", 0.1465, 0.1504, 0.9646], ["Hf", 0.0519, 0.5371, 0.6853], ["O", 0.4415, 0.3761, 0.5442], ["O", 0.8465, 0.9613, 0.5878], ["O", 0.3182, 0.4827, 0.7699], ["Hf", 0.8768, 0.1208, 0.6941], ["O", 0.3012, 0.4764, 0.8789], ["O", 0.5941, 0.1568, 0.4783], ["O", 0.3054, 0.1921, 0.7017], ["Hf", 0.786, 0.6862, 0.6822], ["O", 0.4053, 0.6976, 0.7318], ["O", 0.9796, 0.3521, 0.9538], ["Hf", 0.0433, 0.7832, 0.6608], ["O", 0.5155, 0.0977, 0.558], ["Hf", 0.2575, 0.0886, 0.5574], ["Al", 0.7923, 0.9028, 0.9155], ["O", 0.0004, 0.7521, 0.8648], ["Hf", 0.3294, 0.3349, 0.7399], ["Hf", 0.862, 0.3798, 0.5431], ["Al", 0.0536, 0.6174, 0.8515], ["Al", 0.4075, 0.1265, 0.8172], ["O", 0.5284, 0.5807, 0.6487], ["O", 0.1916, 0.5822, 0.4851], ["O", 0.3254, 0.0275, 0.7925], ["O", 0.5077, 0.9529, 0.9132], ["O", 0.5239, 0.7445, 0.8806], ["Hf", 0.6502, 0.5002, 0.7347], ["O", 0.9475, 0.9256, 0.8088], ["O", 0.7883, 0.3668, 0.8979], ["O", 0.6225, 0.4274, 0.6067], ["Al", 0.479, 0.218, 0.9061], ["O", 0.9735, 0.9854, 0.5287], ["O", 0.2849, 0.7496, 0.5933], ["O", 0.7167, 0.9971, 0.9482], ["O", 0.4242, 0.0276, 0.6696], ["O", 0.1575, 0.2827, 0.8917], ["O", 0.8754, 0.8137, 0.6507], ["O", 0.762, 0.7588, 0.9072], ["O", 0.0654, 0.8131, 0.7229], ["Al", 0.4174, 0.5067, 0.6725], ["O", 0.3498, 0.1895, 0.6112], ["O", 0.6991, 0.9453, 0.8669], ["Hf", 0.3657, 0.8471, 0.9215], ["O", 0.4896, 0.7718, 0.9548], ["O", 0.0987, 0.6403, 0.6349], ["O", 0.0891, 0.5296, 0.895], ["O", 0.2596, 0.7825, 0.9629], ["O", 0.9361, 0.1261, 0.6349], ["O", 0.7701, 0.1437, 0.7405], ["Al", 0.3202, 0.8491, 0.554], ["Hf", 0.7803, 0.2635, 0.7856], ["O", 0.3981, 0.5938, 0.5548], ["Hf", 0.0051, 0.2892, 0.6315], ["O", 0.659, 0.785, 0.6607], ["O", 0.9642, 0.0142, 0.7202], ["O", 0.8183, 0.7978, 0.7294], ["O", 0.4959, 0.9278, 0.5004], ["O", 0.6357, 0.3036, 0.5467], ["Hf", 0.489, 0.6996, 0.5153], ["Al", 0.5492, 0.6528, 0.8348], ["O", 0.5787, 0.5777, 0.7859], ["O", 0.5793, 0.7851, 0.8116], ["Hf", 0.5001, 0.2234, 0.5226], ["O", 0.6418, 0.6557, 0.9867], ["O", 0.0109, 0.3376, 0.5719], ["Hf", 0.6067, 0.6656, 0.9245], ["O", 0.4457, 0.7905, 0.6555], ["O", 0.1474, 0.1304, 0.4995], ["O", 0.4087, 0.3858, 0.9901], ["O", 0.8713, 0.8755, 0.967], ["O", 0.1735, 0.6087, 0.7248], ["Al", 0.2612, 0.9196, 0.8225], ["O", 0.3525, 0.2646, 0.9312], ["O", 0.3696, 0.8936, 0.8581], ["O", 0.9945, 0.4763, 0.5168], ["O", 0.7019, 0.3552, 0.7454], ["Hf", 0.9034, 0.459, 0.9202], ["O", 0.9733, 0.2535, 0.6965], ["O", 0.7673, 0.6292, 0.6161], ["Hf", 0.3754, 0.0658, 0.7305], ["Al", 0.1661, 0.4148, 0.8725], ["Al", 0.8554, 0.7137, 0.8705], ["O", 0.8471, 0.7807, 0.5197], ["O", 0.7968, 0.7114, 0.8205], ["Al", 0.2899, 0.2597, 0.6527], ["O", 0.1938, 0.5193, 0.5693], ["O", 0.3298, 0.58, 0.638], ["O", 0.3547, 0.3773, 0.6762], ["O", 0.6314, 0.6731, 0.7193], ["O", 0.8967, 0.9396, 0.88], ["O", 0.9363, 0.2738, 0.7784], ["O", 0.7447, 0.0113, 0.6803], ["Al", 0.663, 0.5397, 0.6339], ["Hf", 0.9437, 0.8823, 0.7507], ["O", 0.4123, 0.6253, 0.8208], ["O", 0.1577, 0.2954, 0.6429], ["Hf", 0.6637, 0.3997, 0.8648], ["O", 0.3431, 0.9689, 0.5954], ["Al", 0.1013, 0.4249, 0.5486], ["O", 0.2887, 0.9997, 0.9385], ["O", 0.2852, 0.7051, 0.8931], ["O", 0.3358, 0.761, 0.5066], ["Hf", 0.7461, 0.6796, 0.5575], ["Al", 0.8126, 0.9745, 0.8308], ["O", 0.7847, 0.5967, 0.7526], ["Hf", 0.582, 0.4653, 0.5474], ["Al", 0.0239, 0.317, 0.741], ["Al", 0.8426, 0.922, 0.5357], ["O", 0.8176, 0.3087, 0.5963], ["O", 0.7795, 0.1155, 0.8247], ["O", 0.1217, 0.1252, 0.5844], ["O", 0.2018, 0.3581, 0.5198], ["O", 0.5197, 0.3547, 0.8961], ["O", 0.7458, 0.927, 0.783], ["O", 0.2284, 0.82, 0.787], ["O", 0.2291, 0.9446, 0.5335], ["O", 0.5218, 0.163, 0.9586], ["O", 0.7267, 0.5205, 0.6801], ["Hf", 0.4462, 0.6781, 0.6074], ["O", 0.0363, 0.6867, 0.9559], ["O", 0.3424, 0.1846, 0.5165], ["Hf", 0.6932, 0.7574, 0.7693], ["O", 0.1488, 0.9505, 0.8542], ["O", 0.0135, 0.461, 0.738], ["O", 0.1709, 0.3362, 0.7461], ["O", 0.6328, 0.5662, 0.8679], ["Al", 0.0198, 0.896, 0.8549], ["O", 0.4707, 0.8069, 0.5638], ["Al", 0.6471, 0.133, 0.8439], ["Hf", 0.3182, 0.4748, 0.5202], ["Al", 0.2178, 0.621, 0.6065], ["Hf", 0.0019, 0.0213, 0.5934], ["Hf", 0.3948, 0.436, 0.929], ["Hf", 0.852, 0.5575, 0.8043], ["Hf", 0.6657, 0.0089, 0.7358], ["Al", 0.5924, 0.0539, 0.9336], ["O", 0.5984, 0.9779, 0.6112], ["O", 0.0057, 0.5919, 0.8005], ["O", 0.4812, 0.4886, 0.7221], ["O", 0.3895, 0.2245, 0.7776], ["O", 0.7959, 0.5357, 0.9518], ["O", 0.5856, 0.8658, 0.7327], ["Al", 0.3049, 0.6096, 0.8537], ["O", 0.3785, 0.1583, 0.8685], ["Hf", 0.2434, 0.765, 0.7325]]}, "structure_after_r2scan": {"lattice_angstrom": [[12.272, 0.0, 0.0], [0.0, 12.272, 0.0], [0.0, 0.0, 33.05]], "sites_fractional": [["Ga", 0.0932, 0.9855, 0.4964], ["Ga", 0.2198, 0.2419, 0.4792], ["Ga", 0.0415, 0.5183, 0.4661], ["Ga", 0.2348, 0.7131, 0.4637], ["Ga", 0.5166, 0.0088, 0.4559], ["Ga", 0.7279, 0.2104, 0.4616], ["Ga", 0.4663, 0.4735, 0.4455], ["Ga", 0.7533, 0.7589, 0.4684], ["Sb", 0.1216, 0.3612, 0.4196], ["Sb", 0.3627, 0.1256, 0.4202], ["Sb", 0.1241, 0.8714, 0.4274], ["Sb", 0.3738, 0.6339, 0.4089], ["Sb", 0.628, 0.3636, 0.4158], ["Sb", 0.8824, 0.1036, 0.4227], ["Sb", 0.645, 0.8815, 0.4145], ["Sb", 0.8803, 0.6236, 0.4246], ["Ga", 0.9879, 0.2424, 0.3735], ["Ga", 0.2488, 0.9962, 0.3737], ["Ga", 0.9956, 0.7513, 0.3747], ["Ga", 0.2423, 0.491, 0.3712], ["Ga", 0.4927, 0.2415, 0.3715], ["Ga", 0.7618, 0.0103, 0.3687], ["Ga", 0.5104, 0.7598, 0.3697], ["Ga", 0.7529, 0.5008, 0.3731], ["Sb", 0.125, 0.125, 0.3249], ["Sb", 0.375, 0.375, 0.3249], ["Sb", 0.125, 0.625, 0.3249], ["Sb", 0.375, 0.875, 0.3249], ["Sb", 0.625, 0.125, 0.3249], ["Sb", 0.875, 0.375, 0.3249], ["Sb", 0.625, 0.625, 0.3249], ["Sb", 0.875, 0.875, 0.3249], ["Ga", 0.0, 0.0, 0.2785], ["Ga", 0.25, 0.25, 0.2785], ["Ga", 0.0, 0.5, 0.2785], ["Ga", 0.25, 0.75, 0.2785], ["Ga", 0.5, 0.0, 0.2785], ["Ga", 0.75, 0.25, 0.2785], ["Ga", 0.5, 0.5, 0.2785], ["Ga", 0.75, 0.75, 0.2785], ["Sb", 0.125, 0.375, 0.2321], ["Sb", 0.375, 0.125, 0.2321], ["Sb", 0.125, 0.875, 0.2321], ["Sb", 0.375, 0.625, 0.2321], ["Sb", 0.625, 0.375, 0.2321], ["Sb", 0.875, 0.125, 0.2321], ["Sb", 0.625, 0.875, 0.2321], ["Sb", 0.875, 0.625, 0.2321], ["Ga", 0.0, 0.25, 0.1857], ["Ga", 0.25, 0.0, 0.1857], ["Ga", 0.0, 0.75, 0.1857], ["Ga", 0.25, 0.5, 0.1857], ["Ga", 0.5, 0.25, 0.1857], ["Ga", 0.75, 0.0, 0.1857], ["Ga", 0.5, 0.75, 0.1857], ["Ga", 0.75, 0.5, 0.1857], ["Sb", 0.125, 0.125, 0.1392], ["Sb", 0.375, 0.375, 0.1392], ["Sb", 0.125, 0.625, 0.1392], ["Sb", 0.375, 0.875, 0.1392], ["Sb", 0.625, 0.125, 0.1392], ["Sb", 0.875, 0.375, 0.1392], ["Sb", 0.625, 0.625, 0.1392], ["Sb", 0.875, 0.875, 0.1392], ["Ga", 0.9989, 0.0034, 0.0904], ["Ga", 0.2484, 0.2475, 0.0939], ["Ga", 0.0005, 0.5005, 0.092], ["Ga", 0.2432, 0.758, 0.0913], ["Ga", 0.4957, 0.0035, 0.0927], ["Ga", 0.7531, 0.2504, 0.0893], ["Ga", 0.5082, 0.493, 0.0933], ["Ga", 0.7486, 0.753, 0.0952], ["Sb", 0.1229, 0.3657, 0.046], ["Sb", 0.3605, 0.1177, 0.0455], ["Sb", 0.1159, 0.8821, 0.0397], ["Sb", 0.3812, 0.6276, 0.0522], ["Sb", 0.629, 0.3743, 0.0412], ["Sb", 0.8859, 0.1313, 0.0386], ["Sb", 0.6276, 0.8793, 0.0482], ["Sb", 0.8755, 0.6372, 0.0485], ["Ga", 0.0299, 0.2413, 0.9875], ["Ga", 0.2187, 0.0245, 0.991], ["Ga", 0.9646, 0.7746, 0.9951], ["Ga", 0.289, 0.4668, 0.0147], ["Ga", 0.4768, 0.2522, 0.0027], ["Ga", 0.775, 0.9747, 0.0014], ["Ga", 0.522, 0.7303, 0.0072], ["Ga", 0.7337, 0.5399, 0.0027], ["O", 0.7569, 0.4154, 0.8188], ["Hf", 0.5162, 0.9028, 0.8511], ["Al", 0.5336, 0.7782, 0.6912], ["O", 0.9536, 0.434, 0.6489], ["O", 0.5121, 0.0549, 0.8198], ["O", 0.5831, 0.206, 0.6291], ["Hf", 0.7282, 0.9038, 0.6303], ["O", 0.7144, 0.977, 0.5187], ["Hf", 0.1883, 0.6643, 0.9468], ["Al", 0.3997, 0.5762, 0.769], ["O", 0.7367, 0.5057, 0.5377], ["O", 0.4698, 0.5525, 0.9301], ["O", 0.6181, 0.2622, 0.8274], ["Hf", 0.1202, 0.4989, 0.7787], ["O", 0.6797, 0.8202, 0.5764], ["O", 0.5061, 0.0872, 0.7345], ["O", 0.5704, 0.6247, 0.5694], ["O", 0.8617, 0.575, 0.8697], ["O", 0.4992, 0.5451, 0.4962], ["O", 0.2472, 0.518, 0.9629], ["Hf", 0.2263, 0.1542, 0.9105], ["O", 0.8115, 0.2783, 0.5005], ["O", 0.1533, 0.6061, 0.8304], ["O", 0.1092, 0.3888, 0.8203], ["Hf", 0.2984, 0.89, 0.6518], ["O", 0.9274, 0.6458, 0.6891], ["Hf", 0.5819, 0.9392, 0.5484], ["O", 0.3477, 0.4023, 0.4674], ["O", 0.1931, 0.7796, 0.6723], ["O", 0.6377, 0.7163, 0.5027], ["O", 0.0658, 0.9076, 0.6271], ["Hf", 0.4728, 0.0953, 0.6205], ["O", 0.5865, 0.1455, 0.8923], ["O", 0.2809, 0.9181, 0.7146], ["Al", 0.6604, 0.2913, 0.5992], ["O", 0.136, 0.1419, 0.966], ["Hf", 0.0311, 0.5304, 0.6854], ["O", 0.4296, 0.3751, 0.5416], ["O", 0.8369, 0.9565, 0.5873], ["O", 0.2925, 0.4741, 0.7717], ["Hf", 0.8556, 0.1214, 0.6935], ["O", 0.2681, 0.4699, 0.8814], ["O", 0.5842, 0.1486, 0.478], ["O", 0.2811, 0.1885, 0.6996], ["Hf", 0.7697, 0.6814, 0.6813], ["O", 0.3607, 0.6908, 0.7404], ["O", 0.9614, 0.3296, 0.9519], ["Hf", 0.0264, 0.7779, 0.6622], ["O", 0.4965, 0.0916, 0.5568], ["Hf", 0.2446, 0.0969, 0.5595], ["Al", 0.7899, 0.894, 0.923], ["O", 0.9751, 0.7469, 0.8646], ["Hf", 0.3057, 0.3334, 0.7382], ["Hf", 0.8473, 0.3765, 0.5422], ["Al", 0.0195, 0.6062, 0.8538], ["Al", 0.3839, 0.1258, 0.8158], ["O", 0.5085, 0.5745, 0.6466], ["O", 0.179, 0.5807, 0.4843], ["O", 0.2991, 0.0261, 0.7923], ["O", 0.4946, 0.9511, 0.9121], ["O", 0.4995, 0.7466, 0.8797], ["Hf", 0.6196, 0.502, 0.734], ["O", 0.9271, 0.9233, 0.8098], ["O", 0.7567, 0.3657, 0.8999], ["O", 0.6071, 0.4246, 0.6052], ["Al", 0.4602, 0.2131, 0.9058], ["O", 0.9729, 0.9727, 0.5315], ["O", 0.2647, 0.7506, 0.5944], ["O", 0.7051, 0.9926, 0.9487], ["O", 0.3987, 0.0218, 0.6677], ["O", 0.1356, 0.2669, 0.8906], ["O", 0.8599, 0.81, 0.6499], ["O", 0.74, 0.7623, 0.9081], ["O", 0.0368, 0.8135, 0.723], ["Al", 0.396, 0.5039, 0.6711], ["O", 0.3286, 0.1858, 0.6098], ["O", 0.6694, 0.9624, 0.8592], ["Hf", 0.3585, 0.8484, 0.9214], ["O", 0.4849, 0.7726, 0.9551], ["O", 0.0781, 0.6352, 0.6348], ["O", 0.0433, 0.4974, 0.8912], ["O", 0.2673, 0.7844, 0.9683], ["O", 0.9179, 0.1216, 0.6348], ["O", 0.7428, 0.1515, 0.737], ["Al", 0.3018, 0.8485, 0.5548], ["Hf", 0.7555, 0.2641, 0.7851], ["O", 0.378, 0.5967, 0.554], ["Hf", 0.9838, 0.2873, 0.6306], ["O", 0.646, 0.7834, 0.6572], ["O", 0.9384, 0.0169, 0.7224], ["O", 0.7969, 0.7928, 0.728], ["O", 0.4924, 0.9096, 0.4986], ["O", 0.6215, 0.2994, 0.546], ["Hf", 0.4738, 0.7058, 0.5142], ["Al", 0.5217, 0.6511, 0.8344], ["O", 0.5474, 0.574, 0.7859], ["O", 0.5532, 0.7833, 0.81], ["Hf", 0.4898, 0.2195, 0.521], ["O", 0.6315, 0.6411, 0.9833], ["O", 0.995, 0.3365, 0.5715], ["Hf", 0.5829, 0.6628, 0.9229], ["O", 0.4255, 0.7883, 0.6555], ["O", 0.1405, 0.1268, 0.5032], ["O", 0.3989, 0.382, 0.9894], ["O", 0.8635, 0.874, 0.9708], ["O", 0.144, 0.6057, 0.7268], ["Al", 0.2353, 0.9208, 0.8239], ["O", 0.3331, 0.2574, 0.9316], ["O", 0.3472, 0.8957, 0.8583], ["O", 0.9797, 0.4731, 0.5157], ["O", 0.6711, 0.3589, 0.7466], ["Hf", 0.8906, 0.4413, 0.919], ["O", 0.9523, 0.2517, 0.6954], ["O", 0.7498, 0.625, 0.6153], ["Hf", 0.3494, 0.0635, 0.7292], ["Al", 0.139, 0.3982, 0.8707], ["Al", 0.8291, 0.716, 0.87], ["O", 0.8348, 0.7781, 0.5196], ["O", 0.7713, 0.7169, 0.82], ["Al", 0.2681, 0.2579, 0.6514], ["O", 0.1754, 0.5196, 0.5688], ["O", 0.3098, 0.578, 0.6372], ["O", 0.3355, 0.3736, 0.6744], ["O", 0.6029, 0.6758, 0.7177], ["O", 0.8717, 0.9326, 0.8807], ["O", 0.9114, 0.2708, 0.7769], ["O", 0.7263, 0.0084, 0.6797], ["Al", 0.6449, 0.5362, 0.6329], ["Hf", 0.9162, 0.8832, 0.7513], ["O", 0.3842, 0.6163, 0.8244], ["O", 0.1373, 0.299, 0.6416], ["Hf", 0.6384, 0.3945, 0.8643], ["O", 0.3227, 0.9656, 0.5937], ["Al", 0.0858, 0.4234, 0.5481], ["O", 0.2786, 0.9945, 0.9394], ["O", 0.2643, 0.7037, 0.8955], ["O", 0.3173, 0.7656, 0.5073], ["Hf", 0.7309, 0.677, 0.5566], ["Al", 0.7932, 0.9745, 0.8295], ["O", 0.7525, 0.5976, 0.7541], ["Hf", 0.569, 0.4642, 0.5456], ["Al", 0.0009, 0.3137, 0.7402], ["Al", 0.8366, 0.9196, 0.535], ["O", 0.8012, 0.3047, 0.5958], ["O", 0.7633, 0.1158, 0.8212], ["O", 0.1071, 0.1243, 0.5863], ["O", 0.1882, 0.3564, 0.5203], ["O", 0.4967, 0.3516, 0.8961], ["O", 0.7315, 0.9275, 0.7797], ["O", 0.1934, 0.8219, 0.7898], ["O", 0.2055, 0.944, 0.5341], ["O", 0.5088, 0.1595, 0.9582], ["O", 0.7035, 0.5207, 0.6803], ["Hf", 0.4277, 0.6743, 0.606], ["O", 0.0363, 0.6997, 0.9558], ["O", 0.3307, 0.187, 0.5176], ["Hf", 0.669, 0.7582, 0.7676], ["O", 0.1253, 0.9514, 0.8572], ["O", 0.9883, 0.4567, 0.7377], ["O", 0.1471, 0.3341, 0.7421], ["O", 0.6103, 0.5657, 0.8665], ["Al", 0.9984, 0.8907, 0.8557], ["O", 0.4535, 0.806, 0.5645], ["Al", 0.6298, 0.12, 0.8431], ["Hf", 0.303, 0.4747, 0.5193], ["Al", 0.1976, 0.6197, 0.6065], ["Hf", 0.9912, 0.0166, 0.5952], ["Hf", 0.3714, 0.4302, 0.9291], ["Hf", 0.8206, 0.5572, 0.8061], ["Hf", 0.6448, 0.015, 0.7346], ["Al", 0.5813, 0.0517, 0.9325], ["O", 0.5851, 0.9771, 0.611], ["O", 0.976, 0.5762, 0.8023], ["O", 0.4518, 0.4889, 0.7214], ["O", 0.3641, 0.2208, 0.7753], ["O", 0.8149, 0.5297, 0.9567], ["O", 0.5685, 0.87, 0.7298], ["Al", 0.2748, 0.6032, 0.8566], ["O", 0.3602, 0.1546, 0.8678], ["Hf", 0.2167, 0.7625, 0.7357]]}, "definitions": "The barrier for holes is the channel's valence edge less the insulator's, and that for electrons is the insulator's conduction edge less the channel's. By our own rule, the glass's valence edge passes over one filled level for every 20 anions, which in oxides usually puts it 0.2 to 0.7 eV under the highest, and with nitrogen can put it further. Its conduction edge passes over up to as many empty levels that are spread over fewer than ten atoms.", "run_times": ["r²SCAN and HSE06 on the channel's crystal in our DFT code (8 atoms): 64 s on 16 vCPUs (AMD EPYC).", "melt, quench and vibrations of the glass with PET-MAD, 6 runs (112 atoms): 1,629 to 2,533 s each on 4 vCPUs (AMD EPYC).", "r²SCAN relaxation of the glass in our DFT code, 6 runs (112 atoms): 223 to 724 s each on 16 vCPUs (AMD EPYC, Intel Xeon).", "levels of the glass in our DFT code, once with HSE06 and twice with dielectric-dependent PBE0, 6 runs (112 atoms): 414 to 774 s each on 16 vCPUs (AMD EPYC, Intel Xeon).", "melt and quench of the insulator on the channel with PET-MAD, 10 runs (268 atoms): 626 to 1,908 s each on 16 vCPUs (AMD EPYC, Intel Xeon).", "r²SCAN relaxation of the stack in our DFT code, 10 runs (268 atoms): 408 to 962 s each on 16 vCPUs (AMD EPYC, Intel Xeon)."]}